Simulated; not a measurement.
{"formula": "C24H26N4O4", "space_group": "P-1", "property": "refractive index and optical absorption", "method": {"name": "r²SCAN+rVV10 by independent particles, moved to HSE06's gap, without excitons, local fields, phonons or spin–orbit coupling", "program": "dft", "known_error": "In our tests on three crystals of molecules or rare-gas atoms the refractive index was 6 to 9% too high, partly because their relaxed cells are denser than the measured ones."}, "notes": ["Local fields, which are strong in a molecule or a molecular ion, would lower the index most along its bonds, and can halve the birefringence, though they hardly changed a carbonate's.", "The onsets rest on HSE06's gap, which is too narrow in such crystals, and leave out excitons, which lower a real edge and so take back much of that error, or reverse it. In our two tests, that gap lay 0.3 and 0.4 eV above the measured edge of absorption.", "Coordinates of k are in the reciprocal axes of the conventional cell.", "The remaining notes are on the crystal's structure and ground state.", "In a crystal of molecules, the gap in r²SCAN+rVV10 was typically 35 to 45% narrower than by G₀W₀ in our tests."], "structure": {"cell": {"a": 8.012, "b": 7.888, "c": 9.003, "alpha": 108.22, "beta": 103.48, "gamma": 97.28}, "sites": [["C", "2i", 0.0288, 0.2235, 0.1309], ["C", "2i", 0.0707, 0.7732, 0.3855], ["C", "2i", 0.0991, 0.1326, 0.2331], ["C", "2i", 0.1271, 0.3024, 0.6837], ["C", "2i", 0.1428, 0.3509, 0.1008], ["C", "2i", 0.1623, 0.6733, 0.4895], ["C", "2i", 0.1579, 0.8136, 0.9425], ["C", "2i", 0.2784, 0.1683, 0.3057], ["C", "2i", 0.3214, 0.388, 0.1729], ["C", "2i", 0.3577, 0.75, 0.5518], ["C", "2i", 0.3907, 0.2975, 0.2768], ["C", "2i", 0.4258, 0.9398, 0.0004], ["H", "2i", 0.0127, 0.0325, 0.2557], ["H", "2i", 0.0977, 0.9186, 0.4609], ["H", "2i", 0.0917, 0.4217, 0.021], ["H", "2i", 0.1097, 0.6855, 0.5932], ["H", "2i", 0.1292, 0.765, 0.2854], ["H", "2i", 0.1374, 0.5275, 0.4184], ["H", "2i", 0.1567, 0.4444, 0.7663], ["H", "2i", 0.188, 0.3001, 0.5867], ["H", "2i", 0.1919, 0.2251, 0.7528], ["H", "2i", 0.3292, 0.0948, 0.383], ["H", "2i", 0.3875, 0.8976, 0.621], ["H", "2i", 0.4161, 0.7259, 0.4503], ["H", "2i", 0.4097, 0.4865, 0.15], ["O", "2i", 0.2641, 0.941, 0.9131], ["O", "2i", 0.4334, 0.6591, 0.6582], ["N", "2i", 0.2484, 0.7414, 0.0379], ["N", "2i", 0.4228, 0.8238, 0.076]], "relaxed_in": "r²SCAN+rVV10", "starting_structure": "a measured one from the Crystallography Open Database"}, "values": {"refractive_index_at_long_wavelengths": 1.8, "electronic_permittivity": 3.29, "refractive_index_at_589_nm": 1.89, "refractive_index_at_589_nm_by_polarisation": {"at 50° from c": 1.53, "at 31° from b": 1.86, "nearly perpendicular to the bc plane": 2.27}, "birefringence_at_long_wavelengths": 0.556, "birefringence_at_589_nm": 0.742, "abbe_number": 9.4, "onset_of_direct_absorption_at_1_per_μm_eV": 3.34, "onset_above_band_gap_eV": 0.03, "onset_of_direct_absorption_at_10_per_μm_eV": 3.34, "direct_absorption_at_589_nm_per_μm": 0, "efficiency_of_an_ideal_solar_cell_0.5_μm_thick_by_direct_absorption_percent": 1.2}, "ground_state": {"method": "r²SCAN+rVV10", "program": "dft", "energy_above_hull_meV_per_atom": 222, "magnetic_order": "none"}, "notes_on_the_results": {"notes": ["Every transition is moved up by 0.72 eV, which makes the least direct gap 3.34 eV, as in HSE06. The band gap in HSE06 is 3.32 eV, and without phonons nothing is absorbed between the two.", "The transition across r²SCAN+rVV10's least direct gap, at a point near k = (−0.15, 0.17, 0.29), is allowed: its Kane energy 2|p|²/m is 1.67 eV, as a mean over polarisations.", "Some polarisation reaches 1 per μm at 3.34 eV, but from 3.78 to 4.12 eV none does, and only at 4.51 eV do they all. The first polarisation lies nearly perpendicular to the bc plane and the last at 43° from c, 86° apart. In between, the strongest absorption falls back to 0.00 per μm, at 3.98 eV.", "Up to 10 eV, the mean ε₂, smoothed by 0.1 eV, has 6 peaks, of which the lowest in energy and the most prominent are 7.1 at 3.4 eV, 5.8 at 4.6 eV, 2.6 at 6.1 eV and 1.6 at 8.0 eV.", "The mean indices, the absorption, its onsets and the efficiency are from n and k averaged over the three principal polarisations, whose permittivities are the eigenvalues of the complex tensor. The electronic permittivity is the mean of those eigenvalues in the static limit, and so needn't be the mean index squared.", "At photon energies where a polarisation has a negative ε₁ and an ε₂ under 0.05, it reflects light and hardly absorbs it, so its k counts as zero in the absorption, the onsets and the efficiency. That holds for a uniform film, and for these smeared lines, which have no far tails. Lines with tails could absorb much of that light, and so could a film of very fine grains, unless all three ε₁ are negative. Counting that k would raise the efficiency from 1.2 to 1.8%.", "The remaining notes are on the crystal's structure and ground state.", "Its volume ends 7% smaller than in the measured structure from which it began. The calculation leaves out thermal and zero-point expansion."]}, "run_times": {"this_property": ["HSE06 single point with band energies (58 atoms, 3×3×3 k-mesh, bands at 8 k-points): 36 s on 32 vCPUs (Intel Xeon).", "r²SCAN+rVV10 single point with independent-particle optics (58 atoms, 36 k-points, 214 bands, k·p interpolation between the k-points): 37 s on 16 vCPUs (Intel Xeon).", "r²SCAN+rVV10 single point with independent-particle optics (58 atoms, 36 k-points, 1 k-point for the optics, 79 empty bands): 30 s on 16 vCPUs (AMD EPYC).", "Together these used 37 vCPU-minutes."]}}